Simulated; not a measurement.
{"title": "A matched pair for the selective deposition of Ru: RuCpEt(CO)₂, with Hacac as the inhibitor, on TiN(100) and on SiO₂", "precursor": "RuCpEt(CO)₂ [dicarbonyl(cyclopentadienyl)(ethyl)ruthenium]", "inhibitor": "Hacac [acetylacetone (enol)]", "co-reactant": "H₂ [hydrogen]", "series": ["Selective deposition: each precursor, after Hacac [acetylacetone (enol)], on two surfaces. The first is bare TiN(100), and the second is amorphous SiO₂ with 4.1 OH per nm²", "Selective deposition: RuCpEt(CO)₂ [dicarbonyl(cyclopentadienyl)(ethyl)ruthenium], after each inhibitor, on two surfaces. The first is bare TiN(100), and the second is amorphous SiO₂ with 4.1 OH per nm²"], "method": "Plane-wave PAW DFT, on periodic slabs. Learned potentials quenched any glass and proposed the poses and paths, and r²SCAN+rVV10 refined the lowest, so it gives the structures, bond lengths and charges. The other functionals' energies are single points on those structures, with hybrids only where the slab has a gap. A lower pose or path may exist, and only a few sorts of first reaction were searched. On a layer those were up to three sorts at what is left of the surface, and one attack on the inhibitor.", "known_errors": "Such calculations failed our test of whether they predict a measured selectivity. A kinetic rule, which we fixed beforehand, turned their energies into a call of growth on one surface, on the other, or with no selectivity. It was right for 22 of 50 published cases (44%), where always saying “no selectivity” is right for 25. Of the 25 selective cases it got 6 and had 3 backwards, and it called 9 of the other 25 selective. Where all the functionals agreed it was right for 19 of 38. On 24 further cases it got 11, as does that same guess. This tests the slabs, the energies and that rule together, and says nothing of any one energy's accuracy. The simpler comparisons of rates that are given here weren't tested themselves, and neither they nor the methods' agreement should be read as a forecast of whether or where a film grows. Each surface is one small, ideal patch, which is taken to stay as it is. A rate is that of the most reactive site that was found, however scarce, so a face with few such sites can seem as reactive as one with many. Steps, grain boundaries, dirt, later reactions, the precursor's decomposition in the gas and the growth of nuclei are left out, so a ratio of first steps' rates isn't a film's selectivity. This method's transition states missed our check against measurements: r²SCAN+rVV10 put 18 of 19, mostly of small molecules on silicon and metals, lower against the gas than experiments do, and was off by 0.38 eV on average (76% of their mean size, or 3.7 decades in a rate at 250 °C), and rev-vdW-DF2 by 0.30 eV (59%). A second check judged r²SCAN+rVV10's mean errors by pass marks that we fixed beforehand. Its measurements are mostly of small molecules, and its desorptions mostly of weakly bound ones, near 200 K. The 55 free-energy barriers to desorption from metals were 22% off, mostly too high, which passes, but is no better than guessing one value for all (rev-vdW-DF2 was 30% off, mostly too low, and misses). Without Au and Ag r²SCAN+rVV10's error is 32%, which would miss. The 31 on bare oxides and graphite were 18% off, which passes (rev-vdW-DF2 was 29% off, and misses). The 20 prefactors of desorption were 1.5 decades off, mostly too high, which only just passes, but is no better than guessing one value for all. The 16 free-energy barriers to a first reaction on metals were 26% off, mostly too low, which misses (rev-vdW-DF2 was 26% off, mostly too low, and misses). The 14 free-energy barriers to a layer's decomposition on metals were 51% off, mostly too high, which misses, and is no better than guessing one value for all (rev-vdW-DF2 was 50% off, and misses). The worst was four times too high, in a perfect layer that left its fragments no free site, and 3 more layers gave no value. The 10 chances that a precursor reacts at a collision were 4.2 decades off, too high in 8, which misses, and is no better than guessing one value for all (rev-vdW-DF2 was 4.0 decades off, too high in 8, and misses). About half of those references are our estimates from the dose that saturates a face, whereas the calculation is for its best site. The 12 chances that H₂ or CH₄ reacts at a collision with a metal were 1.6 decades off, too high in 12, which passes (rev-vdW-DF2 was 1.0 decades off, too high in 10, and passes). The 43 full layers' densities were 27% off, which misses. On metals the outcome was right for 42 of 43 molecules that react on heating, and 18 of 27 that leave whole, which misses. Another 5 of its slowest cases hadn't ended. No rate was checked for a precursor of Mo, Ru or Hf, on a native oxide, or for any precursor on a layer. The SiO₂ slab isn't in its lowest form. The values here count from the slab as it was prepared, unless they say otherwise.", "definitions": "Energies are electronic ones, in eV, with no zero-point term. A binding energy, a top and a reaction energy count from the surface and the molecule apart, and are negative where they lie lower. A reaction's top is its highest saddle, or what stands in for one, and its products may lie higher still. Its barrier is that top above the whole molecule's bound state, as it's given. No barrier was searched between that state and the gas or a path's start, so the desorption barrier is taken as the binding's size. A reaction's values are those of the site where its path was followed, and its product may lie lower at another. A table of the fastest reaction's rates takes each method's own fastest at each temperature. But on a layer each reaction's way in from the gas was followed too, and gives the top where it's the harder step. A layer's loss counts from the intact layer, with any co-reactant apart. It's that of one of the better-held molecules, so a weaker one may go sooner, and the last ones later. A method that has no value for it is given r²SCAN+rVV10's in the fates. Those and the uptakes are a freshly dosed layer's, before any co-reactant. A star marks what is bound to the surface, and ·H a molecule or ligand that has taken up a hydrogen.", "rates": {"about": "Rates are by transition-state theory, from each named method's energies on r²SCAN+rVV10's structures, with a value for each temperature. The spread is the range of the methods' logarithms. rev-vdW-DF2 and optB88-vdW are close kin, so their agreement shows little. Gases are ideal, with their translation, rigid rotation, symmetry number and spin. Calculated vibrations are r²SCAN+rVV10's harmonic ones, of the whole molecule and of the surface's light atoms that it engages. A small imaginary one counts as real, and any under 50 cm⁻¹ is raised to that. Estimated vibrations come from a rule of ours, which turns a gas's rigid motions into soft vibrations and is fitted to calculated ones, so their prefactors are only typical ones. On 919 calculated states, most of them outside that fit, it misses the free energy's thermal part by 12% on average (about 13-fold in a rate at 280 °C), and by far more with bulky ligands, so it's shifted to match a like calculated state where there is one. For a bulky precursor that is bonded or reacting on an insulator's layer, that shift instead comes from fits of ours to how tightly its structure is held, made on about 4,000 calculated states. With each face left out in turn, they miss those states' thermal part by 5% on average (about threefold in a rate at 250 °C). They're less sure in the most crowded states, and at a top that is no saddle. On a conductor's layer the same fits are used, and are less sure, since they were made on insulators. They're corrected there by half of their mean miss on the clean face, for that precursor or else for others. Every site is taken to cover 0.2 nm², to match the calculated one, to ignore its neighbours and to trap each molecule that strikes it while it's empty. Desorption follows from that by detailed balance. “At once” marks a constant over kT/h, about 10¹³ s⁻¹, where this theory fails and no spread is given. A reaction's rate is how fast an unreacted site is converted for good, if that were its only reaction. A product can fall back until its by-product leaves, or until a further step uses it up, which is assumed to take a second. Only the time that a site spends unreacted is counted, so a rate can exceed that step's. A layer's group that leaves as a molecule counts as lost only once it's in the gas. An H atom that splits off an arriving molecule on a metal is assumed not to return. The rate includes the wait for a molecule, so it can't exceed the collisions, and methods that all reach that limit may still differ on the barrier. Tunnelling, other conformers and a weakly bound molecule's free gliding are left out, so the spread isn't the whole error. These are single steps on an ideal face, and not rates of growth.", "celsius": [150, 250, 350], "pressures_Pa": {"inhibitor": 100, "co-reactant": 100}}, "surfaces": {"TiN(100)": {"is": "bare TiN(100)", "work_function_eV": {"r²SCAN+rVV10": 2.79}}, "SiO₂": {"is": "amorphous SiO₂ with 4.1 OH per nm²", "note": "This is one patch of 1.5 nm² of one glass, whose sites differ from each other and from other patches'. It has strained small rings, and hollows about 5 Å deep.", "slab's_band_edges_from_the_vacuum_eV": {"r²SCAN+rVV10": {"highest_filled": -8.15, "lowest_empty": -1.93}, "HSE06-D3(BJ)": {"highest_filled": -9.09, "lowest_empty": -1.75}}}}, "precursor_on_the_clean_surfaces": {"TiN(100)": {"whole_molecule": {"held_by": "4 bonds between its C and the face's Ti and 2 bonds between its O and the face's Ti", "shortest_distances_Å": {"its C to the face's Ti": 2.24, "its O to the face's Ti": 2.13}, "its_most_stretched_bond": "C–O, by 7%", "bader_charge_of_the_bound_molecule_e": -1.21, "binding_energy_eV": {"r²SCAN+rVV10": -1.76, "rev-vdW-DF2": -1.28, "optB88-vdW": -1.52, "spread": "0.48 eV (27%)"}, "vibrations": "calculated", "desorption": {"log10_prefactor_per_second_at_250_C": 19.5, "log10_rate_constant_per_second": {"r²SCAN+rVV10": [-1.1, 2.9, 5.5], "rev-vdW-DF2": [4.6, 7.5, 9.4], "optB88-vdW": [7.4]}}}, "fastest_reaction_by_r²SCAN+rVV10_at_250_C": {"equation": "RuCpEt(CO)₂ → Ru(C₅H₅)(CO)₂* + Et*", "doubts": ["Some of these results are doubtful; see the notes after them."], "sort": "scission of its Ru–Et bond", "lengths_at_its_top_Å": {"Ru–C, parting": 2.69}, "bader_charge_of_the_gas's_atoms_at_its_end_e": -1.23, "reaction_energy_eV": {"r²SCAN+rVV10": -2.45, "rev-vdW-DF2": -1.82, "optB88-vdW": -2.15, "spread": "0.63 eV (26%)"}, "vibrations": "calculated", "log10_prefactor_per_second_at_250_C": 15.3, "notes_on_the_results": {"doubts": ["Its reaction energy is that of a lower form of the product, to which no way was calculated."]}}, "other_reactions": [{"equation": "RuCpEt(CO)₂ → RuC₉H₁₀O₂*, with new covalent bonds", "doubts": ["Some of these results are doubtful; see the notes after them."], "r²SCAN+rVV10": {"reaction_energy_eV": -1.43}, "notes_on_the_results": {"doubts": ["At 250 °C its product mostly falls back.", "Its saddle is very loose, or another motion's."]}}, {"equation": "RuCpEt(CO)₂ → Ru(C₅H₅)Et(CO)* + CO*", "doubts": ["Some of these results are doubtful; see the notes after them."], "r²SCAN+rVV10": {"reaction_energy_eV": -1.26}, "notes_on_the_results": {"doubts": ["At 250 °C its product mostly falls back.", "Its reaction energy is that of a lower form of the product, to which no way was calculated."]}}, {"equation": "RuCpEt(CO)₂ → C₉H₉O₂Ru* + H*, by C–H scission, with the H going to the face's N", "r²SCAN+rVV10": {"reaction_energy_eV": -0.49}, "notes_on_the_results": {"doubts": ["At 250 °C its product mostly falls back."]}}]}, "SiO₂": {"doubts": ["Some of these results are doubtful; see the notes after them."], "whole_molecule": {"held_by": "2 hydrogen bonds between its O and the face's H", "shortest_distances_Å": {"its O to the face's H": 1.78}, "bader_charge_of_the_bound_molecule_e": 0.03, "binding_energy_eV": {"r²SCAN+rVV10": -1.08, "rev-vdW-DF2": -0.96, "optB88-vdW": -1.32, "HSE06-D3(BJ)": -1.16, "ωB97M-V": -1.03, "spread": "0.36 eV (33%)"}, "vibrations": "calculated", "desorption": {"log10_prefactor_per_second_at_250_C": 19.2, "log10_rate_constant_per_second": {"r²SCAN+rVV10": [7.8, 11.4], "rev-vdW-DF2": [9.1, 11.1, 12.4], "optB88-vdW": [4.9, 7.6, 9.5], "HSE06-D3(BJ)": [6.8, 9.2, 10.8], "ωB97M-V": [8.3, 10.4, 11.8]}}}, "fastest_reaction_by_r²SCAN+rVV10_at_250_C": {"equation": "O–H* + RuCpEt(CO)₂ → O–Ru(C₅H₅)(CO)₂* + C₂H₆", "doubts": ["Its top is the highest structure on the lowest way through all that DFT's search calculated, and may be no true saddle.", "Some of these results are doubtful; see the notes after them."], "sort": "exchange of its Et with the face's O–H", "lengths_at_its_top_Å": {"O–H, parting": 1.42, "Ru–C, parting": 2.34, "H–C, forming": 1.39, "Ru–O, forming": 3.1}, "reaction_energy_with_the_by_product_in_the_gas_eV": {"r²SCAN+rVV10": -1.17, "rev-vdW-DF2": -1.12, "optB88-vdW": -1.42, "HSE06-D3(BJ)": -1.27, "ωB97M-V": -1.4, "spread": "0.30 eV (26%)"}, "desorption_barrier_of_the_by_product_eV": {"r²SCAN+rVV10": 0.19, "rev-vdW-DF2": 0.16, "optB88-vdW": 0.24, "HSE06-D3(BJ)": 0.19, "ωB97M-V": 0.19, "spread": "0.08 eV (42%)"}, "vibrations": "calculated", "log10_prefactor_per_second_at_250_C": 14.1, "notes_on_the_results": {"doubts": ["An approximate top stands in for its transition state, so its rate is rough."]}}, "other_reactions": [{"equation": "O–H* + RuCpEt(CO)₂ → O–RuEt(CO)₂* + CpH", "doubts": ["Some of these results are doubtful; see the notes after them."], "r²SCAN+rVV10": {"reaction_energy_with_the_by_product_in_the_gas_eV": 1.08, "the_same_with_the_product_settled_to_a_lower_form_which_the_rates_do_not_use_eV": 0.85}, "notes_on_the_results": {"doubts": ["Its rate has the by-product leave before the product takes its settled form, which has more bonds to the face. If the two go together, the reaction may last more readily than its rate says, by up to 2.1 decades in r²SCAN+rVV10 at 250 °C."]}}, {"equation": "RuCpEt(CO)₂ → Ru(C₅H₅)Et(CO)* + CO", "r²SCAN+rVV10": {"reaction_energy_with_the_by_product_in_the_gas_eV": 1.46, "the_same_with_the_product_settled_to_a_lower_form_which_the_rates_do_not_use_eV": 1.31}}], "notes_on_the_results": {"doubts": ["D3's coefficients for Ru switch near these structures, by a step of about 0.08 eV for each such atom, so HSE06-D3(BJ)'s values are less sure."]}}}, "inhibitor_on_the_clean_surfaces": {"TiN(100)": {"whole_molecule": {"held_by": "2 bonds between its O and the face's Ti and 1 bond between its C and the face's Ti", "shortest_distances_Å": {"its O to the face's Ti": 1.99, "its C to the face's Ti": 2.27}, "its_most_stretched_bond": "C–O, by 14%", "bader_charge_of_the_bound_molecule_e": -1.17, "binding_energy_eV": {"r²SCAN+rVV10": -2.19, "optB88-vdW": -1.95}, "vibrations": "calculated", "desorption": {"log10_prefactor_per_second_at_250_C": 19.9, "log10_rate_constant_per_second": {"r²SCAN+rVV10": [-0.6, 2.7], "rev-vdW-DF2": [0.3, 4.1, 6.6], "optB88-vdW": [-2.6, 1.8, 4.7]}}}, "fastest_reaction_by_r²SCAN+rVV10_at_250_C": {"equation": "Hacac → acac* + H*, by O–H scission, with the H going to the face's N", "doubts": ["Some of these results are doubtful; see the notes after them."], "sort": "scission of its O–H bond at the face's N", "lengths_at_its_top_Å": {"O–H, parting": 1.14, "H–N, forming": 1.37}, "bader_charge_of_the_gas's_atoms_at_its_end_e": -0.5, "vibrations": "calculated", "log10_prefactor_per_second_at_250_C": 14.4, "notes_on_the_results": {"doubts": ["By r²SCAN+rVV10 at 250 °C its H could return within a second, so its rate holds only if that H is carried off."]}}, "other_reactions": [{"equation": "Hacac → C₅H₇O₂* + H*, by C–H scission, with the H going to the face's N", "notes_on_the_results": {"doubts": ["At 250 °C its product mostly falls back."]}}]}, "SiO₂": {"whole_molecule": {"held_by": "1 hydrogen bond between its O and the face's H", "shortest_distances_Å": {"its O to the face's H": 1.67}, "bader_charge_of_the_bound_molecule_e": 0.05, "binding_energy_eV": {"r²SCAN+rVV10": -1.15, "rev-vdW-DF2": -1.07, "optB88-vdW": -1.32, "HSE06-D3(BJ)": -1.18, "ωB97M-V": -1.15, "spread": "0.25 eV (22%)"}, "vibrations": "calculated", "desorption": {"log10_prefactor_per_second_at_250_C": 18.1, "log10_rate_constant_per_second": {"r²SCAN+rVV10": [5.5, 7.9, 9.5], "rev-vdW-DF2": [6.5, 8.7, 10.2], "optB88-vdW": [3.5, 6.3, 8.2], "HSE06-D3(BJ)": [7.6, 9.3], "ωB97M-V": [5.5, 7.9, 9.6]}}}, "fastest_reaction_by_r²SCAN+rVV10_at_250_C": {"equation": "OH* + Hacac → acac* + H₂O", "doubts": ["Some of these results are doubtful; see the notes after them."], "sort": "condensation of its O–H with the face's O–H group", "lengths_at_its_top_Å": {"O–H, parting": 1.37, "Si–O, parting": 1.82, "H–O, forming": 1.07, "Si–O, forming": 1.77}, "desorption_barrier_of_the_by_product_eV": {"r²SCAN+rVV10": 0.53, "rev-vdW-DF2": 0.36, "optB88-vdW": 0.45, "HSE06-D3(BJ)": 0.33, "ωB97M-V": 0.49, "spread": "0.20 eV (38%)"}, "vibrations": "calculated", "log10_prefactor_per_second_at_250_C": 11.8, "notes_on_the_results": {"doubts": ["A stretch of its way has no located saddle, and a higher one may lie there."]}}, "other_reactions": [{"equation": "Hacac → acac* + H*, by O–H scission, opening one of the face's Si–O bonds", "notes_on_the_results": {"doubts": ["At 250 °C its product mostly falls back."]}}]}}, "inhibitor_layers": {"TiN(100)": {"form": "a layer of C₅H₇O₂ from Hacac, held by O–Ti bonds (Hacac → C₅H₇O₂* + ½ H₂)", "doubts": ["Some of these results are doubtful; see the notes after them."], "molecules_in_the_cell": 6, "molecules_per_nm2": 3.4, "height_Å": 5.0, "bonds_to_the_face": {"O–Ti": {"for_each_molecule": 2.0, "mean_Å": 1.98}}, "share_of_the_face_hidden_from_above": 0.95, "widest_opening_from_above_Å": 0.7, "widest_opening_with_one_missing_Å": 2.2, "energy_of_adding_the_first_eV": {"r²SCAN+rVV10": -2.22, "rev-vdW-DF2": -1.87, "optB88-vdW": -2.12, "spread": "0.35 eV (16%)"}, "loss_by_H₂": {"equation": "C₅H₇O₂* + H₂ → Hacac + H*", "note": "In r²SCAN+rVV10 its top is crossed far faster than this, and the rate is set by the escape of what leaves.", "reaction_energy_with_the_by_product_adsorbed_eV": {"r²SCAN+rVV10": 0.97, "rev-vdW-DF2": 1.17, "optB88-vdW": 1.17, "spread": "0.20 eV (21%)"}, "reaction_energy_with_the_by_product_in_the_gas_eV": {"r²SCAN+rVV10": 2.23, "rev-vdW-DF2": 1.91, "optB88-vdW": 2.25, "spread": "0.34 eV (15%)"}, "vibrations": "calculated", "log10_rate_per_molecule_per_second": {"r²SCAN+rVV10": [-16.7, -11.6, -8.1], "rev-vdW-DF2": [-12.9, -9.2, -7.2], "optB88-vdW": [-16.9, -11.8, -8.3], "spread": [4.0, 2.6, 1.1]}}, "notes_on_the_results": {"doubts": ["The program warned of the cell with 3 molecules (density in vacuum).", "The program warned of the cell with 4 molecules (density in vacuum).", "The program warned of the cell with 5 molecules (density in vacuum).", "The program warned of the cell with 7 molecules (density in vacuum).", "The program warned of the layer with a hole (density in vacuum)."]}}, "SiO₂": {"doubts": ["Some of these results are doubtful; see the notes after them."], "molecules_in_the_cell": 1, "molecules_per_nm2": 0.7, "height_Å": 4.3, "bonds_to_the_face": {"O–Si": {"for_each_molecule": 2.0, "mean_Å": 1.82}}, "hydrogen_bonds": {"the face's O–H to its O": {"for_each_molecule": 1.0, "mean_Å": 1.97}}, "share_of_the_face_hidden_from_above": 0.24, "widest_opening_from_above_Å": 8.0, "face's_protons_left_in_the_cell": {"O–H": 7}, "energy_of_adding_the_first_eV": {"r²SCAN+rVV10": -1.19, "rev-vdW-DF2": -1.0, "optB88-vdW": -1.19, "HSE06-D3(BJ)": -1.16, "ωB97M-V": -1.25, "spread": "0.25 eV (21%)"}, "notes_on_the_results": {"doubts": ["By r²SCAN+rVV10 this form wouldn't be taken up in 100 s at 100 Pa and then stay for a second, between 100 and 300 °C, so the layer may not form.", "The layer that we call full hides 24% of the face, not counting the face's own groups, and has an opening 8.0 Å wide. One more molecule can be added, and only our criterion on its energy stops the layer there."]}}}, "precursor_on_a_full_layer": {"TiN(100)": {"cell": "1.78 nm², with 244 atoms in the slab and its layer, 2×2 k-points and a cutoff of 540 eV", "not_searched": ["The clean face's reaction RuCpEt(CO)₂ → C₉H₉O₂Ru* + H*, by C–H scission, with the H going to the face's N wasn't searched here.", "The clean face's reaction RuCpEt(CO)₂ → RuC₉H₁₀O₂*, with new covalent bonds wasn't searched here."], "whole_molecule": {"held_by": "no bond or hydrogen bond, going by distances", "shortest_distances_Å": {"its H to an inhibitor's H": 2.13}, "height_of_its_Ru_above_the_undisturbed_layer's_highest_heavy_atom_Å": 3.3, "bader_charge_of_the_bound_molecule_e": -0.02, "binding_energy_eV": {"r²SCAN+rVV10": -0.54, "rev-vdW-DF2": -0.44, "optB88-vdW": -0.66, "spread": "0.22 eV (41%)"}, "vibrations": "estimated", "desorption": {"log10_rate_constant_per_second": {"r²SCAN+rVV10": [12.8, "at once", "at once"], "rev-vdW-DF2": ["at once", "at once", "at once"], "optB88-vdW": [11.4, 12.7, "at once"]}}}}, "SiO₂": "It wasn't calculated, since this layer isn't shown to stay at any of these temperatures, by any of the methods."}, "precursor_on_a_layer_with_one_molecule_missing": {"TiN(100)": {"cell": "1.78 nm², with 230 atoms in the slab and its layer, 2×2 k-points and a cutoff of 540 eV", "not_searched": ["The clean face's reaction RuCpEt(CO)₂ → C₉H₉O₂Ru* + H*, by C–H scission, with the H going to the face's N wasn't searched here.", "The clean face's reaction RuCpEt(CO)₂ → RuC₉H₁₀O₂*, with new covalent bonds wasn't searched here."], "whole_molecule": {"held_by": "no bond or hydrogen bond, going by distances", "shortest_distances_Å": {"its O to the face's Ti": 3.47}, "height_of_its_Ru_above_the_undisturbed_layer's_highest_heavy_atom_Å": 2.1, "bader_charge_of_the_bound_molecule_e": -0.02, "binding_energy_eV": {"r²SCAN+rVV10": -0.5, "rev-vdW-DF2": -0.33, "optB88-vdW": -0.6, "spread": "0.27 eV (54%)"}, "vibrations": "estimated", "desorption": {"log10_rate_constant_per_second": {"r²SCAN+rVV10": ["at once", "at once", "at once"], "rev-vdW-DF2": ["at once", "at once", "at once"], "optB88-vdW": [12.1, "at once", "at once"]}}}, "fastest_reaction_by_r²SCAN+rVV10_at_250_C": {"equation": "RuCpEt(CO)₂ → Ru(C₅H₅)(CO)₂* + Et*", "doubts": ["Some of these results are doubtful; see the notes after them."], "sort": "scission of its Ru–Et bond", "lengths_at_its_top_Å": {"Ru–C, parting": 2.77}, "reaction_energy_eV": {"r²SCAN+rVV10": -1.11, "rev-vdW-DF2": -0.47, "optB88-vdW": -0.94, "spread": "0.64 eV (58%)"}, "vibrations": "estimated", "log10_prefactor_per_second_at_250_C": 10.7, "notes_on_the_results": {"doubts": ["The single point of the reaction's top lies 0.06 eV below the run that made its structure, so the two are probably in different electronic states."]}}, "other_reactions": [{"equation": "RuCpEt(CO)₂ → Ru(C₅H₅)Et(CO)* + CO*", "doubts": ["Some of these results are doubtful; see the notes after them."], "r²SCAN+rVV10": {"reaction_energy_eV": 0.8}, "notes_on_the_results": {"doubts": ["At 250 °C its product mostly falls back.", "Its saddle wasn't followed down to the reactants and the products."]}}]}, "SiO₂": "It wasn't calculated, since this layer isn't shown to stay at any of these temperatures, by any of the methods."}, "comparison": {"about": "These are calculated steps on ideal slabs, and no forecast of whether or where a film grows, even where the methods agree. A rule that we built on such steps called 22 of 50 published cases of selective deposition rightly (44%), where always saying “no selectivity” gets 25. What follows comes from the same states as the rates above. The precursor's uptake is how often an empty site gains it for at least a second. Where the bound molecule stays that long, every collision is assumed to count, less any that a calculated saddle before that state turns back. Otherwise it's the collisions times the chance of its likeliest reaction that leaves its central atom there. It has a range where a product can fall back or carry that atom off, or where the whole molecule, if it ignored its neighbours, would fill most sites but leaves within a second, as the further step that uses that state up takes a second or no time. Where r²SCAN+rVV10 has a by-product leave within that second, its calculated exit is the further step, and gives no range. By our own criterion the inhibitor stays where a lone molecule takes the layer's form within 100 s at 100 Pa, and then can't return to the gas within a second. A form that loses an H to a metal, or an acidic one to a bare metallic nitride's N or a metal's adsorbed O (whose hop to the metal is assumed), stays instead unless it's over 0.2 eV uphill in free energy, with that H adsorbed or gone as H₂ at 0.1 Pa, and always where we lack the H's energy. The layer is then taken to be complete, unless heat removes one of its molecules, or takes one over the top of a scission on a metal (other than a β hydrogen's), within a second, which may only thin it, and the precursor then has no rate. Nor has it where a form that wouldn't last crosses such a top, or loses one of two fragments other than H, sooner than it returns to the gas. Otherwise, where no form stays the surface is taken to be clean, though a few molecules may still break there, and where only another form does, whose layer wasn't calculated, the precursor has no rate. A layer is full by our own cut-off on what a further molecule gains, and a missing molecule's site is as it was before the inhibitor came. Further bonds, cross-links and reactions of a molecule's leftover ligands are left out, and only a few sorts of loss were searched. A form that has given off a by-product is assumed not to return, though on a hydroxylated oxide it might, by taking a neighbouring OH's proton.", "the_inhibitor's_fate": {"TiN(100)": {"note": "These leave out its decomposition, which has no calculated rate.", "r²SCAN+rVV10": ["stays unless it decomposes", "stays unless it decomposes", "stays unless it decomposes"], "rev-vdW-DF2": ["stays unless it decomposes", "stays unless it decomposes", "stays unless it decomposes"], "optB88-vdW": ["stays unless it decomposes", "stays unless it decomposes", "stays unless it decomposes"]}, "SiO₂": {"r²SCAN+rVV10": ["reacts too slowly to stay", "doesn't stay", "doesn't stay"], "rev-vdW-DF2": ["reacts too slowly to stay", "doesn't stay", "doesn't stay"], "optB88-vdW": ["reacts too slowly to stay", "doesn't stay", "doesn't stay"], "HSE06-D3(BJ)": ["reacts too slowly to stay", "doesn't stay", "doesn't stay"], "ωB97M-V": ["reacts too slowly to stay", "reacts too slowly to stay", "doesn't stay"]}}, "log10_of_the_precursor's_uptake_on_TiN(100)_over_that_on_SiO₂": {"without the inhibitor": {"r²SCAN+rVV10": [6.3, "4.7 to 6.1", "4.1 to 5.6"], "rev-vdW-DF2": ["2.7 to 4.8", "2.4 to 3.5"], "optB88-vdW": ["2.0 to 3.1", 1.8]}}, "at_250_C": {"the inhibitor": "By r²SCAN+rVV10, on TiN(100) the inhibitor stays unless it decomposes, and on SiO₂ it doesn't stay. On TiN(100) the layer's form lasts only if the H that it loses is carried off. On TiN(100) no rate is given for the layer's loss by heat. On SiO₂ the inhibitor would react in about 10^3.6 s, so a longer dose or a slightly lower barrier would leave some of it.", "without the inhibitor": "By r²SCAN+rVV10, on TiN(100) the precursor is taken up by reacting (RuCpEt(CO)₂ → Ru(C₅H₅)(CO)₂* + Et*), at about 10^3 s⁻¹, or at about 10^4 s⁻¹ if the whole molecule, which fills most sites but leaves within a second, is used up at once. On TiN(100) that uptake is an empty site's, but most sites hold the whole molecule, and so react at about 10^1 s⁻¹. On SiO₂ the precursor is taken up by reacting (O–H* + RuCpEt(CO)₂ → O–Ru(C₅H₅)(CO)₂* + C₂H₆), at very roughly 10^-2 s⁻¹. On SiO₂ the top is approximate, so the rate is rough. Its calculated uptake is at least tenfold faster on TiN(100) by all 3 methods. It's over 1 s⁻¹ on both by optB88-vdW."}}, "run_times": {"about": "Measured hours of all the calculations that this pair draws on, most of which other records share. A card is a GPU.", "programs": ["dft", "dft", "PET-MAD-S 1.6.0", "simple-dftd3 1.7"], "r²SCAN+rVV10": {"core_hours": 2938.26, "card_hours": 0.57}, "rev-vdW-DF2": {"core_hours": 234.07}, "optB88-vdW": {"core_hours": 226.3}, "HSE06-D3(BJ)": {"core_hours": 0.26, "card_hours": 0.13}, "ωB97M-V": {"core_hours": 0.8, "card_hours": 0.29}, "searches, and other runs": {"core_hours": 881.92, "card_hours": 0.37}}}